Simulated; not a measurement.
{"formula": "Ag2TcBr4F2", "space_group": "P-1", "property": "effective masses", "method": {"name": "r²SCAN+rVV10 without spin–orbit coupling or phonons, as the bare bands' conductivity masses, averaged over each edge's carriers at 300 K", "program": "The DFT code and BoltzTraP2 26.3.1"}, "notes": ["A carrier's mass is the harmonic mean over directions.", "The distance to the next band is the least at one k-point, among the states within 0.1 eV of the edge.", "The moments are held in their order, which a real crystal may have lost at 300 K. Another order, even of nearly the same energy, can halve or double a heavy mass.", "The remaining notes are on the crystal's structure and ground state.", "Without a U, the gap in r²SCAN+rVV10 of a compound with moments on an open d shell can be several times too narrow.", "r²SCAN+rVV10 can choose the wrong magnetic order, or give one to a crystal that really has none."], "caution": "Some of these results are doubtful; see the notes after them.", "structure": {"cell": {"a": 6.254, "b": 6.327, "c": 6.353, "alpha": 105.71, "beta": 110.67, "gamma": 111.07}, "sites": [["Ag", "2i", 0.4565, 0.7102, 0.2498], ["Tc", "1a", 0, 0, 0], ["Br", "2i", 0.1163, 0.288, 0.8], ["Br", "2i", 0.4875, 0.1698, 0.285], ["F", "2i", 0.0187, 0.2674, 0.2491]], "relaxed_in": "r²SCAN+rVV10", "starting_structure": "a calculated one from the Alexandria database"}, "values": {"electron_mass_mₑ": 7.0, "electron_masses_by_direction_mₑ": {"at 14° from the normal to the bc plane": 4.0, "at 14° from [01−1]": 6.8, "at 2° from [011]": 37}, "electron_density_of_states_mass_mₑ": 6.4, "effective_density_of_conduction_states_at_300_K_per_cm3": 4.1e+20, "distance_to_the_next_conduction_band_of_its_spin_eV": 0.66, "hole_mass_mₑ": 2.1, "hole_masses_by_direction_mₑ": {"at 15° from a": 1.3, "at 2° from [111]": 1.7, "at 2° from [01−1]": 20}, "hole_density_of_states_mass_mₑ": 2.8, "effective_density_of_valence_states_at_300_K_per_cm3": 1.1e+20, "distance_to_the_next_valence_band_of_its_spin_eV": 0.1}, "ground_state": {"method": "r²SCAN+rVV10", "program": "dft", "energy_above_hull_meV_per_atom": 21, "magnetic_order": "antiferromagnetic"}, "notes_on_the_results": {"notes": ["The gap of these bands, 1.23 eV, is well under HSE06's, 2.31, so their edges may be other states than the real ones, or have other shapes.", "The magnetic cell is twice as large as the crystal's primitive cell. That folds the bands, so the next band can be the same one, brought from another wavevector.", "The remaining notes are on the crystal's structure and ground state.", "The crystal's relaxation began in space group C2/m with 9 atoms in the primitive cell, and didn't keep that symmetry."], "on_the_method": {"known_error": "We have no test on magnets or on bands as narrow as its electrons', whose masses depend strongly on the functional, and whose real carriers often hop as small polarons."}}, "run_times": {"this_property": ["r²SCAN+rVV10 single point with band energies, 5 runs (18 atoms, 108 k-points, spin-polarised): from 49 s (bands at 71 k-points) to 1.9 min (bands at 299 k-points) on 16 vCPUs (Intel Xeon), summing to 7.3 min.", "BoltzTraP2, band interpolation and Boltzmann transport (18 atoms, 12 bands, 589 irreducible k-points): 13 s on 4 vCPUs (Intel Xeon).", "Together these used 2.0 vCPU-hours."]}}